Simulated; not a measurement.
{"subject": "ZnO with In on 6.25% of the Zn sites (2.6×10²¹ cm⁻³)", "series": ["Dopants on 6.25% of the Zn sites of ZnO (2.6×10²¹ cm⁻³)", "In on Zn in ZnO"], "host": {"name": "ZnO", "space_group": "P6_3mc", "conventional_vectors_ang": {"a": [3.235, 0.0, 0.0], "b": [-1.618, 2.802, 0.0], "c": [0.0, 0.0, 5.212]}, "about": "Its lattice was relaxed beforehand in our DFT code, with r²SCAN.", "conduction_edge_at": "Γ", "valence_edge_at": "Γ"}, "cell": {"about": "One neutral dopant in a periodic cell with the undoped lattice, so the dopants form an ordered array, all of them substitutional, with no pairs, clusters or compensating defects. It doesn't show whether so much can be dissolved, or how much of it would be active in a real sample. In particular, one neutral dopant can't form a negative DX centre by taking another's electron.", "formula": "Zn15O16In", "nearest_dopants_apart_ang": 6.5, "vectors_ang": [[6.471, 0.0, 0.0], [3.235, 5.604, 0.0], [0.0, 0.0, 10.423]]}, "structure": {"method": "r²SCAN in VASP 6.6.1 (our patched build), on a k-mesh of 4×4×4, shifted off Γ, with our own optimiser. PBEsol first relaxed 6 starts with no symmetry in a cell of 72 atoms: the dopant on its site, with its neighbours moved out or in, with a bond broken in either of two ways, and shaken. r²SCAN then relaxed the lowest few there, each with the symmetry that it nearly had, and the best once more with no symmetry and a bond stretched. The lowest, and up to three others that might be lower at this concentration, were then relaxed in this cell. A form with less symmetry is taken only if it's lower by about 0.03 eV. In r²SCAN, a dopant whose valence differs from the replaced atom's began with a moment, and unless one is given lost it, or was lower without it. A hybrid's own relaxation, which wasn't run, might trap a carrier that this leaves free.", "site": "Zn site, beside 4 O", "point_group": "3m", "keeps_the_site's_symmetry": true, "dopant's_move_ang": 0.0, "bonds_ang": ["O 2.065", "O 2.065", "O 2.065", "O 2.083"], "the_replaced_atom's_bonds_ang": ["O 1.971", "O 1.971", "O 1.971", "O 1.978"], "atoms_near_the_dopant_ang": ["In 0.000 0.000 0.000", "O -1.686 -0.974 -0.688", "O 0.000 1.947 -0.688", "O 1.686 -0.974 -0.688", "O 0.000 0.000 2.082", "O 0.000 0.000 -3.207", "Zn 3.235 0.014 0.018"]}, "lattice_strain": {"method": "r²SCAN in VASP 6.6.1 (our patched build): the doped cell's stress, less the undoped cell's and corrected for the plane waves' cutoff and the forces left on its atoms, over the host's stiffness. This is the strain that would free the cell, to first order, averaged over the dopant's orientations. It includes the free carriers' own effect. The bands below are at the undoped lattice, and the gap's further change is the undoped host's under this strain, in r²SCAN.", "known_error": "Against measured lattices, for 17 dopants in Si, Ge, diamond, GaAs, GaSb and two oxides, the median error in the strain over the dopants' density was 0.25 Å³, or 9%, with every sign right, which passed our check. In those oxides, Nb's in SrTiO₃ was 1% too large, and Sn's in In₂O₃ 37% too small. It has no layered host.", "mean_linear_strain_percent": 0.88, "by_axis_percent": {"across c": 0.84, "along c": 0.959}, "linear_strain_over_the_dopants'_density_ang3": 3.33, "gap's_further_change_eV": -0.041}, "bands": {"method": "Each method is a self-consistent run in VASP 6.6.1 (our patched build) on the structure above, with a Gaussian smearing of 0.08 eV and no spin–orbit coupling. Our own script unfolds its orbitals by projecting them on the host's Bloch states. A doped cell's band edge is where most of the weight of the host's edge state has gone, so the dopant's own states may lie in the gap beyond it. Where the dopant splits degenerate states, an edge or valley is the mean of those that fold onto one k-point of the cell. Changes are from the same cell with no dopant, and an edge's own shift is against the mean potential at the cores of the host's atoms beyond the dopant's neighbours. A share on an atom is that of the weight within all the atoms' spheres. Carriers count as free where over half of their orbital (or 35%, if that gives a whole number of them) lies on the host's few states nearest the edge, or nearly all on its nearest dozen, and the edge itself holds some. Two filled orbitals that share one such state evenly count as one. The plane waves reach 430 eV, with the PAW files In_d_GW, O_GW and Zn_GW. The undoped host's Fermi surface for that many carriers comes from fine k-meshes of its primitive cell, in the same method, at 0 K, and gives the rigid bands' values. The unfolded band's shift and slope at one pair of k-points then give the values with the dopant, and those with the same carriers in a uniform background in its place. Those points lie away from the array's Bragg planes, on HSE06's surface for the nearest of 0.5, 1, 2 or 3 carriers in the cell. An ordered array also slows an orbital just by mixing in the host's states that it folds nearby, as a random alloy wouldn't. So the slope is divided by that which the same mixture of up to 14 of the nearest would have in the rigid bands. The Fermi level and the edges keep the array's repulsion between those states, except among nearly level ones, whose mean is taken. The optical mass is ne²/ε₀ωp², with ωp unscreened, so a measured plasma edge lies lower by about √ε∞. It has no enhancement by phonons. None of these functionals has the carriers' dynamical screening, which narrows a real doped crystal's gap, and only the hybrid has part of their exchange. The absorption edge is the lowest vertical transition that the carriers don't block, whether or not it's allowed, with no excitons or band tails. The band that holds no carriers is taken to shift as its edge does. The array folds host states near the conduction edge onto each other, and the dopant's self-consistent potential mixes them. The scattering potential is the root-mean-square matrix element between those that first become nearly level, about 1.05 eV from the edge and 0.60 Å⁻¹ apart, times the cell's volume. Where a second band is nearly level at the same wavevector, the mean includes the element with it too, which may be zero by symmetry. In the Born approximation the rate of scattering between them goes as its square. It isn't a mobility, and says nothing of scattering between other states. It's left out where the dopant mixes them strongly with further levels.", "known_error": "The masses missed our check against measured plasma energies: for 10 pairs of host and dopant, HSE06's median error was 32%, and the meta-GGAs' 19 to 34%. In HSE06, Mo in In₂O₃ got no mass, and counts as a miss. P in Ge was within 1%, Sn in In₂O₃ about 10% too light, C in GaAs 45% too heavy, and Nb in SrTiO₃ 65% too light. Two labs' masses for Al in ZnO themselves differ by a factor of 1.8. The rise of the absorption edge, or of the Fermi level over the valence edge, missed our check: for 10 donors in oxides and GaN, HSE06's was always above the measured one, by a median of 0.24 eV, or 82%, and the meta-GGAs' by 0.23 to 0.29 eV. It had the right order in 39 of the 41 pairs of one lab's samples that differ by over 0.05 eV. The gap's narrowing by carriers missed our check: for Si in β-Ga₂O₃ and Zn in GaAs, HSE06 gave only about 12% of that inferred from measurements, and the meta-GGAs about 5%. In our tests on F in ZnO and Al in Si, a cutoff of 620 eV with finer grids moved the meta-GGAs' change of gap, Fermi level and mass by at most 1%. For Al in 54 atoms of Si, a finer k-mesh moved HSE06's by 3%, 1% and under 1%. The array's shape matters. For 147 dopants in two shapes of cell, scaled to one concentration, r²SCAN's change of gap differed by a median of 0.012 eV (28% of it), and for one in ten by over 0.04 eV, or more than its own size. Between two shapes of cell, for 120 donors and acceptors in r²SCAN, the dopant's effect on the Fermi level differed by a median of 0.006 eV (2% of its depth), and for one in ten by over 0.04 eV (9%). Its effect on the mass differed by under 4% of the mass for nine in ten.", "HSE06, a screened hybrid": {"k_mesh": "3×3×3, through Γ", "spin": "It was run without spin.", "outcome": "Each dopant gives 1 free electron to the host's conduction band, or 2.6×10²¹ cm⁻³.", "undoped_gap_eV": 2.514, "gap_change_eV": -0.521, "conduction_edge": {"shift_eV": -0.562, "weight_kept_percent": 96, "on_the_dopant_percent": 12.0}, "valence_edge": {"shift_eV": -0.04, "weight_kept_percent": 88, "on_the_dopant_percent": 0.2}, "free_electrons": {"with_the_dopant": {"fermi_level_above_the_conduction_edge_eV": 1.764, "fermi_level_above_the_valence_edge_eV": 3.757, "absorption_edge's_rise_eV": 1.478, "optical_mass_in_electron_masses": 0.547, "unscreened_plasma_energy_eV": 2.58}, "undoped_in_a_uniform_background": {"gap_change_eV": -0.273, "fermi_level_above_the_conduction_edge_eV": 1.854, "absorption_edge's_rise_eV": 1.816, "optical_mass_in_electron_masses": 0.53, "unscreened_plasma_energy_eV": 2.62}, "undoped_with_rigid_bands": {"fermi_level_above_the_conduction_edge_eV": 1.76, "absorption_edge's_rise_eV": 1.995, "optical_mass_in_electron_masses": 0.55, "optical_mass_by_axis": {"across c": 0.557, "along c": 0.537}, "unscreened_plasma_energy_eV": 2.57, "states_at_the_fermi_level_per_eV_cm3": 3.1e+21}}, "band_at_the_fermi_surface": {"slope_over_the_undoped_band's": 1.01, "with_only_the_seven_nearest_put_down_to_the_array": 1.0, "with_the_array's_own_slowing": 0.93, "weight_kept_percent": 87, "on_the_dopant_percent": 15.0, "mostly_in_its_shell": "s", "on_the_replaced_atom_when_undoped_percent": 2.7}, "scattering_potential_for_electrons_eV_ang3": 120.0, "notes": ["The dopant's effect on the Fermi level's depth is uncertain, as another method's note shows."]}, "r²SCAN, a meta-GGA": {"k_mesh": "6×6×6, shifted off Γ", "spin": "It was run without spin.", "outcome": "Each dopant gives 1 free electron to the host's conduction band, or 2.6×10²¹ cm⁻³.", "undoped_gap_eV": 1.232, "gap_change_eV": -0.3, "conduction_edge": {"shift_eV": -0.318, "weight_kept_percent": 96, "on_the_dopant_percent": 12.0}, "valence_edge": {"shift_eV": -0.017, "weight_kept_percent": 86, "on_the_dopant_percent": 0.1, "split_between": [{"shift_eV": -0.558, "weight_percent": 8}, {"shift_eV": -0.017, "weight_percent": 85}]}, "free_electrons": {"with_the_dopant": {"fermi_level_above_the_conduction_edge_eV": 1.71, "fermi_level_above_the_valence_edge_eV": 2.642, "absorption_edge's_rise_eV": 1.635, "optical_mass_in_electron_masses": 0.608, "unscreened_plasma_energy_eV": 2.45}, "undoped_in_a_uniform_background": {"gap_change_eV": -0.057, "fermi_level_above_the_conduction_edge_eV": 1.785, "absorption_edge's_rise_eV": 1.954, "optical_mass_in_electron_masses": 0.583, "unscreened_plasma_energy_eV": 2.5}, "undoped_with_rigid_bands": {"fermi_level_above_the_conduction_edge_eV": 1.769, "absorption_edge's_rise_eV": 1.994, "optical_mass_in_electron_masses": 0.584, "optical_mass_by_axis": {"across c": 0.592, "along c": 0.57}, "unscreened_plasma_energy_eV": 2.5, "states_at_the_fermi_level_per_eV_cm3": 3.3e+21}, "rigid_bands'_change_with_spin_orbit_coupling": {"fermi_level's_depth_eV": 0.0, "optical_mass_percent": 0}}, "band_at_the_fermi_surface": {"slope_over_the_undoped_band's": 0.96, "with_only_the_seven_nearest_put_down_to_the_array": 0.95, "with_the_array's_own_slowing": 0.9, "weight_kept_percent": 88, "on_the_dopant_percent": 15.0, "mostly_in_its_shell": "s", "on_the_replaced_atom_when_undoped_percent": 2.6}, "scattering_potential_for_electrons_eV_ang3": 85.0, "notes": ["The dopant's effect on the Fermi level's depth is uncertain. Against the uniform background it's -0.08 eV by the sampled k-points, but -0.01 eV by the two cells' own k-meshes, of a depth of 1.71 eV."]}, "TASK, a meta-GGA made for band gaps": {"k_mesh": "6×6×6, shifted off Γ", "spin": "It was run without spin.", "outcome": "Each dopant gives 1 free electron to the host's conduction band, or 2.6×10²¹ cm⁻³.", "undoped_gap_eV": 2.068, "gap_change_eV": -0.415, "conduction_edge": {"shift_eV": -0.432, "weight_kept_percent": 95, "on_the_dopant_percent": 12.0}, "valence_edge": {"shift_eV": -0.016, "weight_kept_percent": 87, "on_the_dopant_percent": 0.2}, "free_electrons": {"with_the_dopant": {"fermi_level_above_the_conduction_edge_eV": 1.64, "fermi_level_above_the_valence_edge_eV": 3.292, "absorption_edge's_rise_eV": 1.456, "optical_mass_in_electron_masses": 0.582, "unscreened_plasma_energy_eV": 2.5}, "undoped_in_a_uniform_background": {"gap_change_eV": -0.145, "fermi_level_above_the_conduction_edge_eV": 1.741, "absorption_edge's_rise_eV": 1.827, "optical_mass_in_electron_masses": 0.556, "unscreened_plasma_energy_eV": 2.56}, "undoped_with_rigid_bands": {"fermi_level_above_the_conduction_edge_eV": 1.711, "absorption_edge's_rise_eV": 1.943, "optical_mass_in_electron_masses": 0.559, "optical_mass_by_axis": {"across c": 0.567, "along c": 0.545}, "unscreened_plasma_energy_eV": 2.55, "states_at_the_fermi_level_per_eV_cm3": 3.2e+21}}, "band_at_the_fermi_surface": {"slope_over_the_undoped_band's": 0.96, "with_only_the_seven_nearest_put_down_to_the_array": 0.95, "with_the_array's_own_slowing": 0.88, "weight_kept_percent": 85, "on_the_dopant_percent": 15.0, "mostly_in_its_shell": "s", "on_the_replaced_atom_when_undoped_percent": 2.7}, "scattering_potential_for_electrons_eV_ang3": 110.0, "notes": ["The dopant's effect on the Fermi level's depth is uncertain. Against the uniform background it's -0.10 eV by the sampled k-points, but -0.03 eV by the two cells' own k-meshes, of a depth of 1.64 eV."]}, "LAK, a meta-GGA made for gaps and bonding": {"k_mesh": "6×6×6, shifted off Γ", "spin": "It was run without spin.", "outcome": "Each dopant gives 1 free electron to the host's conduction band, or 2.6×10²¹ cm⁻³.", "undoped_gap_eV": 1.464, "gap_change_eV": -0.288, "conduction_edge": {"shift_eV": -0.304, "weight_kept_percent": 96, "on_the_dopant_percent": 12.0}, "valence_edge": {"shift_eV": -0.017, "weight_kept_percent": 85, "on_the_dopant_percent": 0.1, "split_between": [{"shift_eV": -0.561, "weight_percent": 8}, {"shift_eV": -0.017, "weight_percent": 85}]}, "free_electrons": {"with_the_dopant": {"fermi_level_above_the_conduction_edge_eV": 1.672, "fermi_level_above_the_valence_edge_eV": 2.849, "absorption_edge's_rise_eV": 1.609, "optical_mass_in_electron_masses": 0.601, "unscreened_plasma_energy_eV": 2.46}, "undoped_in_a_uniform_background": {"gap_change_eV": -0.026, "fermi_level_above_the_conduction_edge_eV": 1.746, "absorption_edge's_rise_eV": 1.945, "optical_mass_in_electron_masses": 0.578, "unscreened_plasma_energy_eV": 2.51}, "undoped_with_rigid_bands": {"fermi_level_above_the_conduction_edge_eV": 1.737, "absorption_edge's_rise_eV": 1.962, "optical_mass_in_electron_masses": 0.579, "optical_mass_by_axis": {"across c": 0.585, "along c": 0.567}, "unscreened_plasma_energy_eV": 2.51, "states_at_the_fermi_level_per_eV_cm3": 3.3e+21}}, "band_at_the_fermi_surface": {"slope_over_the_undoped_band's": 0.96, "with_only_the_seven_nearest_put_down_to_the_array": 0.95, "with_the_array's_own_slowing": 0.9, "weight_kept_percent": 88, "on_the_dopant_percent": 16.0, "mostly_in_its_shell": "s", "on_the_replaced_atom_when_undoped_percent": 2.7}, "scattering_potential_for_electrons_eV_ang3": 89.0, "notes": ["The dopant's effect on the Fermi level's depth is uncertain. Against the uniform background it's -0.07 eV by the sampled k-points, but -0.01 eV by the two cells' own k-meshes, of a depth of 1.67 eV."]}, "agreement": "The methods agree on the number of free carriers. At the undoped lattice the gap narrows in HSE06, r²SCAN, TASK and LAK. Against the rigid bands', the optical mass changes by no more than 8% in HSE06, r²SCAN, TASK and LAK."}, "run_times": ["PBEsol relaxation of a doped cell in VASP, 6 runs (72 atoms): 378 to 719 s each on 8 vCPUs (AMD EPYC, Intel Xeon).", "r²SCAN relaxation of a doped cell in VASP, 3 runs (72 atoms): 1,307 to 3,212 s each on 32 vCPUs (AMD EPYC).", "r²SCAN relaxation of a doped cell in VASP (32 atoms): 809 s on 16 vCPUs (AMD EPYC).", "r²SCAN bands of the doped cell in VASP (32 atoms): 754 s on 16 vCPUs (AMD EPYC).", "r²SCAN stress of the doped cell in VASP (32 atoms): 944 s on 16 vCPUs (AMD EPYC).", "r²SCAN stress of the undoped cell in VASP (32 atoms): 1,227 s on 16 vCPUs (AMD EPYC).", "r²SCAN bands of the undoped cell in VASP (32 atoms): 494 s on 16 vCPUs (AMD EPYC).", "r²SCAN bands of the undoped cell with carriers in a uniform background in VASP (32 atoms): 445 s on 16 vCPUs (AMD EPYC).", "TASK bands of the doped cell in VASP (32 atoms): 924 s on 16 vCPUs (AMD EPYC).", "TASK bands of the undoped cell in VASP (32 atoms): 482 s on 16 vCPUs (AMD EPYC).", "TASK bands of the undoped cell with carriers in a uniform background in VASP (32 atoms): 405 s on 16 vCPUs (Intel Xeon).", "LAK bands of the doped cell in VASP (32 atoms): 649 s on 16 vCPUs (AMD EPYC).", "LAK bands of the undoped cell in VASP (32 atoms): 256 s on 16 vCPUs (AMD EPYC).", "LAK bands of the undoped cell with carriers in a uniform background in VASP (32 atoms): 278 s on 16 vCPUs (AMD EPYC).", "HSE06 bands of the doped cell in VASP (32 atoms): 4,368 s on 32 vCPUs (AMD EPYC).", "HSE06 bands of the undoped cell in VASP (32 atoms): 2,194 s on 32 vCPUs (Intel Xeon).", "HSE06 bands of the undoped cell with carriers in a uniform background in VASP (32 atoms): 1,983 s on 32 vCPUs (AMD EPYC)."]}